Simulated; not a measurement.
{"formula": "RhAg3Zn4", "space_group": "P4/mmm", "property": "relaxed structure and formation energy", "method": {"name": "r²SCAN", "program": "dft", "known_error": "On alloys and other crystals with few anions or none in our tests, it missed measured formation enthalpies by 0.05 eV per atom and volumes by 1.5% on average. Its competing phases and elements may have used any of our builds. Put on one zero, their energies agreed within 0.13 meV per atom in nine of ten, but about one magnetic run in fifty ended in another state."}, "notes": ["A learned potential took the relaxation's first steps, and DFT finished it. No distortion of lower symmetry was looked for, except any that an order of spins or orbitals brings, so the crystal may be unstable against one.", "The hull is built from a list of measured and predicted phases of these elements, in the same method. Most of those were relaxed by a learned potential and then loosely by DFT, which in a few left the potential's cell as it was.", "In our tests the cohesive energies of 22 transition metals missed by 0.4 eV per atom on average, and a compound carries its elements' errors in proportion.", "The states at the Fermi level are averaged over about 0.1 eV.", "A label such as Ag1 counts that element's sites, in the structure's order.", "The formation energy is relative to fcc Rh, fcc Ag and hcp Zn.", "Our list of phases has no other structure of this formula, so none was compared."], "values": {"formation_energy_eV_per_atom": -0.159, "energy_above_hull_meV_per_atom": 48, "cohesive_energy_eV_per_atom": 2.65, "band_gap_eV": 0.0, "states_at_fermi_level_per_eV_per_atom": 0.25, "unenhanced_sommerfeld_coefficient_mJ_per_K2_per_mol_of_atoms": 0.59, "density_g_per_cm3": 9.56, "volume_Å3_per_atom": 14.94, "magnetic_order": "none", "dimensions_of_bonding": 3, "is_polar": false, "nearest_neighbours_Å": {"Rh–Zn": 2.57, "Ag–Zn": 2.72}, "neighbours": {"Rh": "8 Zn at 2.57 Å, 4 Rh at 3.05 Å and 2 Ag at 3.09 Å", "Ag1": "8 Zn at 2.72 Å and 4 Ag at 3.05 Å", "Ag2": "8 Zn (4 at 2.73 and 4 at 2.74 Å), 4 Ag at 3.05 Å and 1 Rh at 3.09 Å", "Zn1": "4 Rh at 2.57 Å, 4 Ag at 2.74 Å and 5 Zn (1 at 2.81 and 4 at 3.05 Å)", "Zn2": "8 Ag (4 at 2.72 and 4 at 2.73 Å) and 4 Zn at 3.05 Å"}, "lowest_mixture_of_other_formulas": [{"formula": "RhZn3", "space_group": "I4/mmm", "share_of_atoms": 0.5, "formation_energy_eV_per_atom": -0.386, "structure_is_from": "Alexandria"}, {"formula": "Ag2Zn", "space_group": "P-62m", "share_of_atoms": 0.375, "formation_energy_eV_per_atom": -0.038, "structure_is_from": "Alexandria"}, {"formula": "Ag", "share_of_atoms": 0.125}], "energy_above_that_mixture_meV_per_atom": 48}, "structure": {"cell": {"a": 3.049, "c": 12.849}, "sites": [["Rh", "1a", 0, 0, 0], ["Ag", "1b", 0, 0, 0.5], ["Ag", "2g", 0, 0, 0.2406], ["Zn", "2h", 0.5, 0.5, 0.1094], ["Zn", "2h", 0.5, 0.5, 0.3706]], "relaxed_in": "r²SCAN", "before_relaxation": {"source": "a calculated one from the Alexandria database", "space_group": "P4/mmm", "cell": {"a": 3.027, "c": 13.6}, "sites": [["Rh", "1a", 0, 0, 0], ["Ag", "1b", 0, 0, 0.5], ["Ag", "2g", 0, 0, 0.2406], ["Zn", "2h", 0.5, 0.5, 0.1088], ["Zn", "2h", 0.5, 0.5, 0.3705]]}}, "notes_on_the_results": {"notes": ["No lower state came from starting with parallel or opposed spins."]}, "run_times": {"relaxation_and_ground_state": ["The learned potential PET-MAD, first guess at the structure, which DFT may not use (8 atoms): 17 s on 4 vCPUs (AMD EPYC).", "r²SCAN single point, 9 runs: from 7 s (8 atoms, 256 k-points, light settings) to 24 s (16 atoms, 128 k-points, spin-polarised, light settings) on 4 vCPUs (AMD EPYC), summing to 2.2 min.", "r²SCAN single point (16 atoms, 128 k-points, spin-polarised, light settings): 11 s on 16 vCPUs (AMD EPYC).", "r²SCAN relaxation (8 atoms, 288 k-points, 5 steps): 17 s on 4 vCPUs (AMD EPYC).", "r²SCAN single point with band energies (8 atoms, 507 k-points, bands at 198 k-points): 9 s on 16 vCPUs (AMD EPYC).", "Together these used 16 vCPU-minutes."]}}